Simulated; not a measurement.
{"film": "amorphous In–Ga–Zn oxide (In:Ga:Zn = 1:3:6)", "defect": "an oxygen vacancy", "method": "Plane-wave PAW DFT in VASP 6.6.1, with the potentials In_d, Ga_d_GW, Zn, O and H, at 450 eV, in a periodic amorphous cell of about 72 metal atoms, made self-consistent at the one k-point (¼, ¼, ¼). Each run begins with a rough one in PBEsol, which in a charged cell gives a BRMIX warning, as it starts from neutral atoms. Every run is a single point at a structure that r²SCAN relaxed in our DFT code, in a cell that a learned potential had quenched. A defect's structure is a minimum from a search about one site. It needn't be the lowest there, nor its charge the stable one. The cell has one defect for about 100 O, and a uniform background cancels any charge. Its O are matched to the perfect film's by the least movement, which also names any vacant site, and a distance from the defect is from the nearest of that site and its H. r²SCAN and LAK are meta-GGAs, and HSE06 is a screened hybrid. A shift is a core electron's binding energy, as XPS sees it, less its element's mean in the perfect cell. An initial-state shift has no hole, and is that of the depth of r²SCAN's 1s level, for the metals too. A shift with the hole comes from the cost in total energy of taking an electron from one atom's O 1s, In 3d, Ga 2p or Zn 2p shell and out of the cell, while the valence electrons relax, without spin, and the atoms and the other core electrons are held. That cost less the 1s level's depth is set against its mean over eight O, or two atoms of that metal, drawn at random from the perfect cell, and the difference is added to the initial-state shift. A defect's cell is aligned with the perfect one on the levels of the half of the atoms that lie furthest from the defect. The atoms described are any hydroxyl's O, the nearest metal to any H on metal and, where electrons are trapped, the nearby metal or pair of metals whose spheres gain most s electrons in r²SCAN. Beside an H, those must also match the metals that hold the electrons in our DFT code. If that leaves no O or no metal, the most changed one is added, which is that within 4 Å whose 1s level the defect moves most, up or down. In, Ga and Zn count as bonded to O within 2.65, 2.35 and 2.5 Å, and to H within 2.45, 2.2 and 2.25, and H to O within 1.3.", "film's_making": "The film is modelled by 8 cubic, periodic and stoichiometric cells of 154 atoms, with no surface and no hydrogen of their own. A learned potential cooled each from a melt, at 10 K/ps from 1,900 to 700 K, at no pressure. r²SCAN relaxed the cells to zero pressure, though a cube keeps a shear stress of about 1 GPa, and aged them: it put a vacancy (neutral, and +2) or a proton at each O, or a hydride beside each metal atom, relaxed, undid that and relaxed again, and kept any form that was over 0.04 eV lower with no O–O or metal–metal bond. A wider search can still find lower ones. A sputtered or ALD film isn't made so, and its structure may differ.", "known_errors": "An initial-state shift can have the wrong sign beside a defect: in our first 450 or so defects, r²SCAN's hole added 0.4 to 1.0 eV at a hydroxyl, and took 0.3 to 1.0 eV from a metal with trapped electrons, 0.2 ± 0.1 from a hydride's metal and 0.1 ± 0.2 from an O beside a vacancy. Beside a charged defect that was alone, with no free carriers, the shifts would be roughly 0.2 eV higher for each positive charge and lower for each negative one, which can be 100% of them, and that isn't added. The few drawn atoms leave the zero of the shifts with a hole unsure by about 0.04 eV, or 8% of a shift of 0.5 eV. In five defects' cells, a cutoff of 600 eV or four k-points moved r²SCAN's shifts by at most 0.01 eV, or 2% of their mean size. Between gases, such shifts were within about 5% of those of PySCF with all electrons, though each metal had only two or three gases. No larger cell was tried, and no second code has repeated a film.", "lab_check": "Against hydroxyls' measured O 1s shifts in eight crystalline hydroxides and oxyhydroxides, r²SCAN's were 14% (0.16 eV) off on average, mostly too small, which passes our bar of 25%. LAK's and HSE06's were 12% off. In amorphous InGaZnO₄, ZnGa₂O₄ and ZnAl₂O₄, seven separations of O 1s from a metal's line, less the same in that metal's own oxide, were 92% (0.23 eV) off in r²SCAN, which misses that bar, though the sources themselves scatter by 0.1 to 0.3 eV. The shifts of metal–metal bonds in GaSe and InSe had the right sign and were 33% too small, but are too few for a test. No shift at a vacancy or a hydride was checked.", "series": "XPS shifts: oxygen vacancies in amorphous In–Ga–Zn oxide (In:Ga:Zn = 1:3:6)", "cell": {"name": "cell 8, site 132", "atoms_with_no_defect": "In7 Ga21 Zn42 O84", "side_Å": 12.48, "film's_density_g/cm³": 5.44}, "charge": "0", "metals_about_the_vacant_site_in_the_perfect_film": "GaZn3", "atoms_within_4_Å_of_the_defect_or_described_below,_by_their_numbers_in_this_cell,_xyz_in_Å": "the vacant site: 0.00 0.00 0.00; Ga 14: 1.06 -0.49 1.14; Zn 29: 0.16 1.67 -0.03; Zn 39: -1.70 -0.21 0.50; O 97: -1.53 -2.11 -0.20; Zn 36: -0.88 -1.62 -2.00; O 139: 2.55 -0.98 0.12; O 115: -0.87 2.03 -1.68; O 136: 0.42 -2.01 2.00; Zn 48: 2.31 -0.74 -1.74; O 124: -1.99 -0.07 2.37; O 135: -0.25 2.64 1.72; O 107: 1.80 0.40 2.61; O 99: 1.85 0.93 -2.57; O 83: -3.23 0.27 -0.75; O 127: 0.99 -2.00 -2.55; O 117: -1.12 -0.18 -3.24; O 75: 2.02 2.78 -0.24; Zn 32: -2.44 1.04 -2.33; Ga 15: 0.85 1.94 3.00; Zn 63: 0.17 1.43 -3.43; In 2: -0.43 -3.60 0.93", "atoms": [{"line": "O 1s of atom 97", "is": "the most changed O within 4 Å", "neighbours_(and_how_many_O_each_metal_has)": "Ga at 1.90 Å (4 O), Zn at 1.97 Å (4 O), Zn at 2.03 Å (3 O), In at 2.17 Å (5 O)", "from_the_defect_Å": 2.61, "in_the_perfect_film": "Ga at 1.87 Å (4 O), Zn at 2.01 Å (4 O), Zn at 2.06 Å (4 O), In at 2.15 Å (5 O)", "moved_from_there_Å": 0.09, "initial-state_shift_in_r²SCAN_eV": 0.91, "of_which_the_change_from_the_perfect_film_eV": 0.22, "shift_with_the_hole_eV": {"r²SCAN": 0.8, "LAK": 0.8, "HSE06": 0.83}}, {"line": "Ga 2p of atom 14", "is": "a metal with a share of the trapped electrons", "neighbours": "O at 1.86, 1.87 and 1.87 Å; nearest metal Zn at 2.61 Å", "from_the_defect_Å": 1.63, "in_the_perfect_film": "O at 1.82, 1.83, 1.85 and 1.87 Å; nearest metal Zn at 3.10 Å", "moved_from_there_Å": 0.31, "s_electrons_gained_in_r²SCAN": 0.07, "initial-state_shift_in_r²SCAN_eV": -0.08, "of_which_the_change_from_the_perfect_film_eV": 0.12, "shift_with_the_hole_eV": {"r²SCAN": -0.63, "LAK": -0.68, "HSE06": -0.69}}, {"line": "Zn 2p of atom 29", "is": "a metal with a share of the trapped electrons", "neighbours": "O at 1.98, 2.04 and 2.18 Å; nearest metal Ga at 2.61 Å", "from_the_defect_Å": 1.67, "in_the_perfect_film": "O at 1.96, 1.97, 2.00 and 2.07 Å; nearest metal Zn at 3.00 Å", "moved_from_there_Å": 0.32, "s_electrons_gained_in_r²SCAN": 0.06, "initial-state_shift_in_r²SCAN_eV": 0.9, "of_which_the_change_from_the_perfect_film_eV": 0.8, "shift_with_the_hole_eV": {"r²SCAN": 0.27, "LAK": 0.29, "HSE06": 0.26}}], "other_atoms_within_4_Å": {"columns": "the atom (and its neighbours), its distance from the defect in Å, its initial-state shift in r²SCAN, and the change in that from the perfect film, in eV", "rows": ["Zn 39 (3 O, was 4 O) 1.78 0.76 0.47", "Zn 36 (4 O) 2.72 0.67 0.29", "O 139 (GaZn2, was GaZn3) 2.73 -0.13 -0.19", "O 115 (Zn4) 2.77 -0.07 0.11", "O 136 (InGaZn) 2.87 -0.21 -0.12", "Zn 48 (4 O) 2.98 -0.35 -0.05", "O 124 (Zn3) 3.10 -0.26 -0.10", "O 135 (InGaZn) 3.16 -0.09 -0.13", "O 107 (InGa2) 3.20 -0.30 -0.20", "O 99 (GaZn2) 3.30 -0.28 -0.04", "O 83 (GaZn2) 3.33 0.11 -0.09", "O 127 (GaZn3) 3.38 0.72 0.12", "O 117 (Zn4) 3.44 0.06 0.04", "O 75 (Ga2Zn2) 3.44 0.62 -0.10", "Zn 32 (4 O) 3.53 0.08 0.02", "Ga 15 (4 O) 3.67 0.07 -0.12", "Zn 63 (4 O) 3.72 -0.38 0.01", "In 2 (5 O) 3.75 0.38 0.00"]}, "initial-state_shifts_in_r²SCAN_of_the_cell's_83_O": {"mean_change_from_the_perfect_film_of_the_12_within_4_Å_eV": -0.04, "greatest_eV": {"here": 1.24, "at_the_same_sites_in_the_perfect_film": 1.15}, "number_over_+0.8_eV": {"here": 3, "at_the_same_sites_in_the_perfect_film": 1}}, "mean_seconds_for_one_hole_on_16_vCPUs,_with_the_last_two_starting_from_r²SCAN's_orbitals": {"the start in PBEsol": 222, "r²SCAN": 272, "LAK": 370, "HSE06": 2320}, "run_times": ["r²SCAN ground state, with core levels and field gradients, in VASP, 2 runs (153 to 154 atoms): 494 to 713 s each on 16 vCPUs (AMD EPYC).", "single points with a core hole in r²SCAN, then LAK, then HSE06, in VASP, 3 runs (153 atoms): 2,598 to 3,995 s each on 16 vCPUs (AMD EPYC, Intel Xeon).", "LAK ground state, with core levels and field gradients, in VASP (153 atoms): 650 s on 16 vCPUs (Intel Xeon).", "HSE06 ground state, with core levels and field gradients, in VASP (153 atoms): 2,633 s on 16 vCPUs (AMD EPYC)."]}